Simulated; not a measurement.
{"formula": "MoRu", "space_group": "C2/m", "property": "orbital make-up of the electronic states", "method": {"name": "r²SCAN, with Löwdin's projections of the states", "program": "our DFT code", "known_error": "In our tests on 61 crystals, our DFT code and VASP agreed within 0.05 eV on a centre and 1 point on a share nine times in ten, but another choice of orbitals often changes a share by 10 to 60% of itself, and typically moves a centre by 0.1 eV, or by 0.3 for an early metal's d and 0.7 for a metal's p."}, "notes": ["Our DFT code projects the states on free atoms' orbitals, made orthogonal by Löwdin's method, and our own script averages over energy, so counts and shares are approximate.", "A shell's centre is the mean energy of the middle 80% of its filled states, over all its element's atoms, and its marks are the means around their 10% and 90% points. Its count includes its share of the bonds, so a formally empty shell has one too.", "Energies are from the Fermi level, and states are counted down to −12 eV, or −17 for Mo 4d. A shell may have gaps between its marks, so its centre is a mean and needn't be a level. Weight in a distant band can pull a mark far out, and the centre too.", "Densities of states are of both spins, and are converged to about 5%, except beside narrow peaks and in dips. Those at the Fermi level are averaged over about 0.1 eV, so beside a steep edge they take in its tail.", "The rest of the states lies in shells that aren't named, such as most elements' outer s, or in no orbital, as between the atoms. Most metals' empty p shells aren't projected on, so their neighbours' counts and shares take in part of that weight."], "structure": {"cell": {"a": 10.087, "b": 2.747, "c": 4.757, "beta": 117.86}, "sites": [["Mo", "4i", 0.1141, 0, 0.2798], ["Ru", "4i", 0.3686, 0, 0.2053]], "relaxed_in": "r²SCAN", "starting_structure": "a calculated one from the Alexandria database"}, "values": {"filled_shells": {"Mo 4d": {"electrons_per_atom": 5.1, "centre_eV": -2.67, "lower_mark_eV": -5.0, "upper_mark_eV": -0.6}, "Ru 4d": {"electrons_per_atom": 7.2, "centre_eV": -2.87, "lower_mark_eV": -5.0, "upper_mark_eV": -0.8}}, "states_at_the_fermi_level_per_eV_per_atom": 0.59, "mean_states_per_eV_per_atom_in_ranges_from_the_fermi_level": {"−1.5 to 0 eV": 1.2, "−0.3 to 0 eV": 0.69, "0 to 0.3 eV": 0.72, "0 to 1.5 eV": 0.82}, "shares_at_the_fermi_level_percent": {"Mo 4d": 52, "Ru 4d": 35, "the rest": 13}, "states_at_the_fermi_level_per_eV_per_atom_of_its_element": {"Mo 4d": 0.61, "Ru 4d": 0.41}}, "ground_state": {"method": "r²SCAN", "program": "our DFT code", "energy_above_hull_meV_per_atom": 93, "magnetic_order": "none"}, "notes_on_the_results": {"notes": ["Within 1.5 eV of the Fermi level the density of states, per eV and atom and averaged over about 0.1 eV, is highest (1.54) at −0.95 eV. Within 1.5 eV of the Fermi level it is lowest (0.59) at the Fermi level."]}, "run_times": {"this_property": ["Our DFT code, r²SCAN single point with density of states (4 atoms, 1,521 k-points, 10,000-point k-mesh for the density of states): 45 s on 16 vCPUs (Intel Xeon)."]}}